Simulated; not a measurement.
{"material": "monolayer MoSSe (Se side down) on Cu(110)", "family": "contacts to monolayer semiconductors", "design": {"channel": "Se-down-MoSSe", "contact": "Cu", "face": "(110)"}, "system": "monolayer MoSSe (Se side down) on Cu(110)", "channel": "MoSSe (Se side down)", "contact": "Cu", "contact_structure": "fcc", "contact_face": "(110)", "method": "One unstrained sheet on a slab of the contact, relaxed in r²SCAN+rVV10 by our DFT code, with 0.1 eV of Gaussian smearing, from a structure that the learned potential PET-MAD had chosen and relaxed. The Fermi level and the electrostatic potential are from r²SCAN+rVV10 single points in our DFT code. The work of separation is from r²SCAN+rVV10 single points on the whole and its two parts, in our DFT code. The free sheet's HSE06 band edges, from our DFT code, with corrections for spin–orbit coupling and the k-mesh from r²SCAN+rVV10 in VASP 6.6.1 (our patched build), are placed by the electrostatic potential at the sheet's innermost atoms. The values are the cells' weighted mean. The sheet can shift the work function even of this contact's underside, so that is taken from a single point on each bare slab, with the contact's atoms left in place, in r²SCAN+rVV10 in our DFT code. The change in the vacuum level is counted from that bare underside too, so it includes any change that the sheet makes by moving the contact's top atoms.", "check_against_measurements": {"summary": "Against published spectra of 18 monolayers on clean conductors (such as those of Bruix et al.), hole barriers were 0.20 eV off (root mean square, and 0.64 at worst), and the change from one channel to another 0.13 eV off, while three monolayer transistors' electron barriers (Xing et al. and Liu et al.) were 0.16 to 0.63 eV under the calculated ones. The change from one contact to another is much less sure: in those spectra it was 0.23 eV off, no better than predicting no change (0.20), and in devices, mostly of thicker flakes that were calculated as one sheet, it was 0.34 eV off against 0.42, a gain that rests on one laboratory's series, with only 5 of 14 large calculated changes measured at half their size or more. One more measured contact gave no result, as its relaxation didn't settle. A later comparison, with one spectrum each of MoSSe, WSSe, PtTe₂, phosphorene, arsenene and PbI₂ (such as that of Sakano et al.), was worse: their hole barriers were 0.38 eV off (0.73 for phosphorene), and a change of channel 0.41 eV, against 0.73 for predicting none. Beyond those, only the dichalcogenides of Mo and W, PtSe₂, InSe and GaSe were compared. The other properties, the metallic compounds and most of the other contacts weren't.", "properties": {"electron barrier": {"bar": "missed, with an error of 0.23 eV in a change of contact in spectra, against 0.20 for predicting no change, though it met the bar in devices and, over all the spectra, for a change of channel", "least_change_taken_as_resolved": "0.45 eV"}, "hole barrier": {"bar": "missed, with an error of 0.23 eV in a change of contact in spectra, against 0.20 for predicting no change, though it met the bar in devices and, over all the spectra, for a change of channel", "least_change_taken_as_resolved": "0.45 eV"}}, "failed": {"a barrier's change between two contacts, against spectra": "an error in a change of 0.23 eV, against a bar of 0.40 and 0.20 for predicting no change, though it beat that against devices"}}, "limits": "This is an ideal, clean and static contact to an undoped sheet, unlike a metal that is evaporated straight onto one. The free sheet's edges are moved rigidly, which leaves out the contact's screening of the gap and the mixing of their states. Barriers read from transistors can be far lower. Only pure Fe, Co and Ni have spin, and no charge density wave is looked for, though a contact's free top layer can relax into one. A thin slab's work function and the change in its vacuum level swing with its thickness, and the sheet can settle differently on each slab. Here the two slabs' changes are 0.22 eV apart (5.0% of the work function).", "notes": ["its edges are moved with the potential at its middle, so once carriers enter a band that lies on one side, the barriers can be off by about 0.3 eV"], "caution": "Some of these results are doubtful; see the notes after them.", "definitions": "The electron barrier is the sheet's conduction edge less the Fermi level, and the hole barrier the Fermi level less its valence edge. The spacing is between the two facing planes of atoms. The work of separation parts the two without letting either relax.", "free_sheet": {"structure": "Janus 2H", "lattice_A": [3.237, 3.237], "ionisation_energy_eV": 5.588, "electron_affinity_eV": 3.641}, "values": {"electron_barrier_eV": 0.701, "hole_barrier_eV": 1.246, "work_function_of_slab_underside_eV": 4.481, "vacuum_level_change_on_adding_sheet_eV": 0.582, "rigid_work_of_separation_J_per_m2": 0.989, "spacing_between_outer_planes_A": 2.307}, "cells": [{"contact_thickness": "7 planes", "contact_strains": [0.0337, -0.0211], "area_A2": 72.58, "weight": 0.5, "values": {"electron_barrier_eV": 0.769, "hole_barrier_eV": 1.178, "work_function_of_slab_underside_eV": 4.445, "vacuum_level_change_on_adding_sheet_eV": 0.693, "rigid_work_of_separation_J_per_m2": 0.961, "spacing_between_outer_planes_A": 2.323}, "largest_force_eV_per_A": 0.038, "structure_from_learned_potential": {"cell_A": [[-1.618, 8.409, 0.0], [-8.092, -2.803, 0.0], [0.0, 0.0, 26.982]], "symbols": ["Mo", "S", "Se", "Mo", "S", "Se", "Mo", "S", "Se", "Mo", "S", "Se", "Mo", "S", "Se", "Mo", "S", "Se", "Mo", "S", "Se", "Mo", "S", "Se", "Cu", "Cu", "Cu", "Cu", "Cu", "Cu", "Cu", "Cu", "Cu", "Cu", "Cu", "Cu", "Cu", "Cu", "Cu", "Cu", "Cu", "Cu", "Cu", "Cu", "Cu", "Cu", "Cu", "Cu", "Cu", "Cu", "Cu", "Cu", "Cu", "Cu", "Cu", "Cu", "Cu", "Cu", "Cu", "Cu", "Cu", "Cu", "Cu", "Cu", "Cu", "Cu", "Cu", "Cu", "Cu", "Cu", "Cu", "Cu", "Cu", "Cu", "Cu", "Cu", "Cu", "Cu", "Cu", "Cu"], "positions_A": [[-14.916, 1.959, 18.43], [-14.918, 3.831, 19.967], [-14.884, 3.826, 16.738], [-16.523, 4.761, 18.412], [-16.537, 6.629, 19.944], [-16.55, 6.644, 16.699], [-11.688, 1.957, 18.429], [-11.672, 3.818, 19.982], [-11.648, 3.807, 16.743], [-13.282, 4.746, 18.437], [-13.3, 6.633, 19.955], [-13.293, 6.618, 16.765], [-14.927, 7.572, 18.41], [-14.922, 9.424, 19.966], [-14.928, 9.448, 16.734], [-8.448, 1.957, 18.41], [-8.438, 3.811, 19.967], [-8.448, 3.828, 16.737], [-10.052, 4.753, 18.439], [-10.044, 6.632, 19.961], [-10.042, 6.614, 16.722], [-11.667, 7.551, 18.422], [-11.678, 9.424, 19.954], [-11.705, 9.418, 16.738], [-4.072, -1.447, 14.419], [-7.497, -0.334, 14.391], [-0.03, 0.066, 14.4], [-3.446, 1.043, 14.391], [-6.86, 2.055, 14.389], [-2.804, 3.527, 14.409], [-6.221, 4.477, 14.415], [-2.259, 6.024, 14.435], [-4.241, 5.256, 13.196], [-6.069, -2.124, 13.202], [-8.297, 3.861, 13.22], [-2.042, -0.692, 13.2], [-5.452, 0.325, 13.188], [-1.43, 1.772, 13.183], [-4.832, 2.788, 13.191], [-0.818, 4.234, 13.193], [-2.832, 3.504, 11.951], [-6.271, 4.555, 11.951], [-6.878, 2.102, 11.951], [-2.225, 5.956, 11.951], [-5.664, 7.008, 11.951], [-1.618, 8.409, 11.951], [-3.439, 1.051, 11.951], [-7.485, -0.35, 11.951], [-1.416, 1.752, 10.673], [-4.855, 2.803, 10.673], [-5.462, 0.35, 10.673], [-0.809, 4.204, 10.673], [-4.248, 5.256, 10.673], [-8.294, 3.854, 10.673], [-3.641, 7.708, 10.673], [-7.687, 6.307, 10.673], [0.0, 0.0, 9.446], [-3.439, 1.051, 9.446], [-4.046, -1.402, 9.446], [-7.485, -0.35, 9.446], [-2.832, 3.504, 9.446], [-6.878, 2.102, 9.446], [-2.225, 5.956, 9.446], [-6.271, 4.555, 9.446], [-8.294, 3.854, 8.128], [-2.023, -0.701, 8.128], [-4.248, 5.256, 8.128], [-6.069, -2.102, 8.128], [-1.416, 1.752, 8.128], [-5.462, 0.35, 8.128], [-0.809, 4.204, 8.128], [-4.855, 2.803, 8.128], [-6.878, 2.102, 7.0], [-2.225, 5.956, 7.0], [-2.832, 3.504, 7.0], [-6.271, 4.555, 7.0], [0.0, 0.0, 7.0], [-4.046, -1.402, 7.0], [-7.485, -0.35, 7.0], [-3.439, 1.051, 7.0]]}, "structure_after_dft": {"cell_A": [[-1.618, 8.409, 0.0], [-8.092, -2.803, 0.0], [0.0, 0.0, 26.982]], "symbols": ["Mo", "S", "Se", "Mo", "S", "Se", "Mo", "S", "Se", "Mo", "S", "Se", "Mo", "S", "Se", "Mo", "S", "Se", "Mo", "S", "Se", "Mo", "S", "Se", "Cu", "Cu", "Cu", "Cu", "Cu", "Cu", "Cu", "Cu", "Cu", "Cu", "Cu", "Cu", "Cu", "Cu", "Cu", "Cu", "Cu", "Cu", "Cu", "Cu", "Cu", "Cu", "Cu", "Cu", "Cu", "Cu", "Cu", "Cu", "Cu", "Cu", "Cu", "Cu", "Cu", "Cu", "Cu", "Cu", "Cu", "Cu", "Cu", "Cu", "Cu", "Cu", "Cu", "Cu", "Cu", "Cu", "Cu", "Cu", "Cu", "Cu", "Cu", "Cu", "Cu", "Cu", "Cu", "Cu"], "positions_A": [[-14.908, 1.956, 18.448], [-14.907, 3.831, 19.962], [-14.868, 3.83, 16.732], [-16.51, 4.761, 18.424], [-16.526, 6.627, 19.942], [-16.536, 6.651, 16.694], [-11.68, 1.956, 18.455], [-11.662, 3.817, 19.988], [-11.637, 3.806, 16.743], [-13.267, 4.748, 18.457], [-13.29, 6.635, 19.958], [-13.276, 6.624, 16.763], [-14.916, 7.575, 18.432], [-14.917, 9.427, 19.97], [-14.922, 9.45, 16.726], [-8.439, 1.957, 18.431], [-8.424, 3.81, 19.974], [-8.447, 3.825, 16.733], [-10.041, 4.745, 18.465], [-10.029, 6.632, 19.96], [-10.036, 6.604, 16.724], [-11.655, 7.557, 18.446], [-11.667, 9.427, 19.96], [-11.699, 9.417, 16.734], [-4.08, -1.454, 14.421], [-7.507, -0.324, 14.392], [-0.04, 0.074, 14.404], [-3.444, 1.043, 14.398], [-6.852, 2.059, 14.394], [-2.799, 3.533, 14.416], [-6.203, 4.472, 14.42], [-2.26, 6.026, 14.418], [-4.242, 5.255, 13.193], [-6.075, -2.125, 13.21], [-8.291, 3.863, 13.247], [-2.048, -0.69, 13.207], [-5.454, 0.321, 13.195], [-1.432, 1.778, 13.184], [-4.826, 2.783, 13.196], [-0.814, 4.237, 13.194], [-2.832, 3.504, 11.948], [-6.271, 4.555, 11.948], [-6.878, 2.102, 11.948], [-2.225, 5.956, 11.948], [-5.664, 7.008, 11.948], [-1.618, 8.409, 11.948], [-3.439, 1.051, 11.948], [-7.485, -0.35, 11.948], [-1.416, 1.752, 10.673], [-4.855, 2.803, 10.673], [-5.462, 0.35, 10.673], [-0.809, 4.204, 10.673], [-4.248, 5.256, 10.673], [-8.294, 3.854, 10.673], [-3.641, 7.708, 10.673], [-7.687, 6.307, 10.673], [0.0, 0.0, 9.444], [-3.439, 1.051, 9.444], [-4.046, -1.402, 9.444], [-7.485, -0.35, 9.444], [-2.832, 3.504, 9.444], [-6.878, 2.102, 9.444], [-2.225, 5.956, 9.444], [-6.271, 4.555, 9.444], [-8.294, 3.854, 8.128], [-2.023, -0.701, 8.128], [-4.248, 5.256, 8.128], [-6.069, -2.102, 8.128], [-1.416, 1.752, 8.128], [-5.462, 0.35, 8.128], [-0.809, 4.204, 8.128], [-4.855, 2.803, 8.128], [-6.878, 2.102, 6.996], [-2.225, 5.956, 6.996], [-2.832, 3.504, 6.996], [-6.271, 4.555, 6.996], [0.0, 0.0, 6.996], [-4.046, -1.402, 6.996], [-7.485, -0.35, 6.996], [-3.439, 1.051, 6.996]]}}, {"contact_thickness": "8 planes", "contact_strains": [0.0337, -0.0211], "area_A2": 72.58, "weight": 0.5, "values": {"electron_barrier_eV": 0.633, "hole_barrier_eV": 1.314, "work_function_of_slab_underside_eV": 4.518, "vacuum_level_change_on_adding_sheet_eV": 0.47, "rigid_work_of_separation_J_per_m2": 1.016, "spacing_between_outer_planes_A": 2.291}, "largest_force_eV_per_A": 0.035, "structure_from_learned_potential": {"cell_A": [[-1.618, 8.409, 0.0], [-8.092, -2.803, 0.0], [0.0, 0.0, 28.259]], "symbols": ["Mo", "S", "Se", "Mo", "S", "Se", "Mo", "S", "Se", "Mo", "S", "Se", "Mo", "S", "Se", "Mo", "S", "Se", "Mo", "S", "Se", "Mo", "S", "Se", "Cu", "Cu", "Cu", "Cu", "Cu", "Cu", "Cu", "Cu", "Cu", "Cu", "Cu", "Cu", "Cu", "Cu", "Cu", "Cu", "Cu", "Cu", "Cu", "Cu", "Cu", "Cu", "Cu", "Cu", "Cu", "Cu", "Cu", "Cu", "Cu", "Cu", "Cu", "Cu", "Cu", "Cu", "Cu", "Cu", "Cu", "Cu", "Cu", "Cu", "Cu", "Cu", "Cu", "Cu", "Cu", "Cu", "Cu", "Cu", "Cu", "Cu", "Cu", "Cu", "Cu", "Cu", "Cu", "Cu", "Cu", "Cu", "Cu", "Cu", "Cu", "Cu", "Cu", "Cu"], "positions_A": [[-10.904, 4.429, 19.71], [-10.887, 6.294, 21.259], [-10.859, 6.279, 18.024], [-12.498, 7.22, 19.711], [-12.517, 9.106, 21.229], [-12.516, 9.092, 18.042], [-7.666, 4.432, 19.69], [-7.655, 6.288, 21.248], [-7.654, 6.304, 18.019], [-9.266, 7.23, 19.716], [-9.264, 9.11, 21.235], [-9.268, 9.093, 17.991], [-10.888, 10.028, 19.695], [-10.895, 11.896, 21.236], [-10.925, 11.894, 18.012], [-4.436, 4.442, 19.691], [-4.429, 6.293, 21.25], [-4.431, 6.314, 18.012], [-6.038, 7.238, 19.714], [-6.045, 9.114, 21.242], [-6.012, 9.104, 18.017], [-7.654, 10.041, 19.687], [-7.664, 11.906, 21.223], [-7.678, 11.927, 17.981], [-3.997, -1.487, 15.698], [-7.515, -0.288, 15.666], [-0.048, 0.076, 15.7], [-3.465, 1.004, 15.684], [-6.889, 2.108, 15.664], [-2.832, 3.495, 15.666], [-6.243, 4.495, 15.666], [-2.198, 5.985, 15.693], [-4.223, 5.24, 14.464], [-6.069, -2.1, 14.492], [-8.302, 3.885, 14.469], [-2.022, -0.703, 14.466], [-5.46, 0.324, 14.47], [-1.437, 1.765, 14.463], [-4.843, 2.775, 14.457], [-0.825, 4.23, 14.452], [-2.832, 3.504, 13.221], [-6.271, 4.555, 13.221], [-6.878, 2.102, 13.221], [-2.225, 5.956, 13.221], [-5.664, 7.008, 13.221], [-1.618, 8.409, 13.221], [-3.439, 1.051, 13.221], [-7.485, -0.35, 13.221], [-1.416, 1.752, 11.944], [-4.855, 2.803, 11.944], [-5.462, 0.35, 11.944], [-0.809, 4.204, 11.944], [-4.248, 5.256, 11.944], [-8.294, 3.854, 11.944], [-3.641, 7.708, 11.944], [-7.687, 6.307, 11.944], [0.0, 0.0, 10.696], [-3.439, 1.051, 10.696], [-4.046, -1.402, 10.696], [-7.485, -0.35, 10.696], [-2.832, 3.504, 10.696], [-6.878, 2.102, 10.696], [-2.225, 5.956, 10.696], [-6.271, 4.555, 10.696], [-8.294, 3.854, 9.443], [-2.023, -0.701, 9.443], [-4.248, 5.256, 9.443], [-6.069, -2.102, 9.443], [-1.416, 1.752, 9.443], [-5.462, 0.35, 9.443], [-0.809, 4.204, 9.443], [-4.855, 2.803, 9.443], [-6.878, 2.102, 8.139], [-2.225, 5.956, 8.139], [-2.832, 3.504, 8.139], [-6.271, 4.555, 8.139], [0.0, 0.0, 8.139], [-4.046, -1.402, 8.139], [-7.485, -0.35, 8.139], [-3.439, 1.051, 8.139], [-5.462, 0.35, 7.0], [-0.809, 4.204, 7.0], [-1.416, 1.752, 7.0], [-4.855, 2.803, 7.0], [-8.294, 3.854, 7.0], [-4.248, 5.256, 7.0], [-6.069, -2.102, 7.0], [-2.023, -0.701, 7.0]]}, "structure_after_dft": {"cell_A": [[-1.618, 8.409, 0.0], [-8.092, -2.803, 0.0], [0.0, 0.0, 28.259]], "symbols": ["Mo", "S", "Se", "Mo", "S", "Se", "Mo", "S", "Se", "Mo", "S", "Se", "Mo", "S", "Se", "Mo", "S", "Se", "Mo", "S", "Se", "Mo", "S", "Se", "Cu", "Cu", "Cu", "Cu", "Cu", "Cu", "Cu", "Cu", "Cu", "Cu", "Cu", "Cu", "Cu", "Cu", "Cu", "Cu", "Cu", "Cu", "Cu", "Cu", "Cu", "Cu", "Cu", "Cu", "Cu", "Cu", "Cu", "Cu", "Cu", "Cu", "Cu", "Cu", "Cu", "Cu", "Cu", "Cu", "Cu", "Cu", "Cu", "Cu", "Cu", "Cu", "Cu", "Cu", "Cu", "Cu", "Cu", "Cu", "Cu", "Cu", "Cu", "Cu", "Cu", "Cu", "Cu", "Cu", "Cu", "Cu", "Cu", "Cu", "Cu", "Cu", "Cu", "Cu"], "positions_A": [[-10.886, 4.447, 19.685], [-10.868, 6.314, 21.212], [-10.843, 6.297, 17.974], [-12.479, 7.247, 19.688], [-12.5, 9.132, 21.191], [-12.493, 9.118, 17.997], [-7.659, 4.457, 19.659], [-7.637, 6.307, 21.206], [-7.65, 6.322, 17.958], [-9.245, 7.24, 19.69], [-9.242, 9.13, 21.182], [-9.25, 9.108, 17.951], [-10.874, 10.06, 19.673], [-10.879, 11.923, 21.194], [-10.916, 11.911, 17.955], [-4.415, 4.468, 19.666], [-4.417, 6.319, 21.201], [-4.423, 6.333, 17.957], [-6.029, 7.255, 19.679], [-6.028, 9.133, 21.192], [-5.985, 9.131, 17.968], [-7.63, 10.064, 19.652], [-7.651, 11.928, 21.171], [-7.656, 11.954, 17.933], [-3.98, -1.487, 15.688], [-7.52, -0.272, 15.663], [-0.046, 0.082, 15.687], [-3.48, 1.001, 15.676], [-6.896, 2.118, 15.656], [-2.83, 3.505, 15.656], [-6.229, 4.5, 15.659], [-2.188, 5.996, 15.68], [-4.217, 5.238, 14.479], [-6.067, -2.098, 14.537], [-8.295, 3.891, 14.483], [-2.02, -0.698, 14.476], [-5.466, 0.321, 14.485], [-1.441, 1.768, 14.488], [-4.844, 2.773, 14.478], [-0.823, 4.234, 14.462], [-2.832, 3.504, 13.228], [-6.271, 4.555, 13.228], [-6.878, 2.102, 13.228], [-2.225, 5.956, 13.228], [-5.664, 7.008, 13.228], [-1.618, 8.409, 13.228], [-3.439, 1.051, 13.228], [-7.485, -0.35, 13.228], [-1.416, 1.752, 11.973], [-4.855, 2.803, 11.973], [-5.462, 0.35, 11.973], [-0.809, 4.204, 11.973], [-4.248, 5.256, 11.973], [-8.294, 3.854, 11.973], [-3.641, 7.708, 11.973], [-7.687, 6.307, 11.973], [0.0, 0.0, 10.736], [-3.439, 1.051, 10.736], [-4.046, -1.402, 10.736], [-7.485, -0.35, 10.736], [-2.832, 3.504, 10.736], [-6.878, 2.102, 10.736], [-2.225, 5.956, 10.736], [-6.271, 4.555, 10.736], [-8.294, 3.854, 9.493], [-2.023, -0.701, 9.493], [-4.248, 5.256, 9.493], [-6.069, -2.102, 9.493], [-1.416, 1.752, 9.493], [-5.462, 0.35, 9.493], [-0.809, 4.204, 9.493], [-4.855, 2.803, 9.493], [-6.878, 2.102, 8.198], [-2.225, 5.956, 8.198], [-2.832, 3.504, 8.198], [-6.271, 4.555, 8.198], [0.0, 0.0, 8.198], [-4.046, -1.402, 8.198], [-7.485, -0.35, 8.198], [-3.439, 1.051, 8.198], [-5.462, 0.35, 7.068], [-0.809, 4.204, 7.068], [-1.416, 1.752, 7.068], [-4.855, 2.803, 7.068], [-8.294, 3.854, 7.068], [-4.248, 5.256, 7.068], [-6.069, -2.102, 7.068], [-2.023, -0.701, 7.068]]}}], "notes_on_the_results": {"notes": ["the sheet is polar, so its ionisation energy and affinity are those of the side that faces the contact; on the free sheet's far side the vacuum level differs from that side's by +0.74 eV, in r²SCAN+rVV10", "some of the sheet's atoms lie about a bond's length from the contact's, so mixed states may lie in its gap"]}, "run_times": ["starting structure from the learned potential PET-MAD, 2 runs (80 to 88 atoms): 58 to 82 s each on 16 vCPUs (AMD EPYC).", "r²SCAN+rVV10 relaxation in our DFT code, 2 runs (80 to 88 atoms): 428 to 803 s each on 16 vCPUs (AMD EPYC).", "r²SCAN+rVV10 single point in our DFT code, 2 runs (80 to 88 atoms): 124 to 179 s each on 60 vCPUs (AMD EPYC, Intel Xeon).", "r²SCAN+rVV10 single points on the whole and its two parts in our DFT code, 2 runs (80 to 88 atoms): 268 to 320 s each on 16 vCPUs (AMD EPYC).", "single point in r²SCAN+rVV10, in our DFT code (56 atoms): 97 s on 8 vCPUs (AMD EPYC).", "single point in r²SCAN+rVV10, in our DFT code (64 atoms): 79 s on 16 vCPUs (AMD EPYC)."]}